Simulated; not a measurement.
{"formula": "ZrRuGa", "space_group": "P-62m", "property": "optical response and colour of a metal", "method": {"name": "r²SCAN", "program": "dft", "known_error": "In our tests on 21 metals, its reflectance near 633 nm missed the measured one by 4 percentage points in the median, but by 19 to 28 in copper, TiN and AuAl₂, and in an earlier test by 38 in VN."}, "notes": ["The spectrum is that of independent particles, without local fields or spin–orbit coupling. The free electrons' damping isn't calculated, but taken as 0.1 eV. The transitions between bands are smeared by 0.1 eV, and their lifetimes, which would smooth peaks and dips, are left out.", "A reflectance is a flat surface's at normal incidence, and the colour is that of its mirror reflection in daylight. They and ε are means over polarisations. The film is free-standing and has that mean ε, and the sunlight is AM1.5G. The sphere is far smaller than the wavelength, and a value for a range is a mean over photon energy. The dip is the lowest clear local minimum from 390 to 750 nm, and its place is only rough.", "The lowest plasmon is taken as the first energy at which ε₁ rises through zero with an ε₂ under 2, or under 5 if that zero is sharp. The strongest peak of energy loss can lie far higher. Over 8 eV ε₁ often grazes zero, so the plasmon can be many eV wide, and another zero could have counted. Its energy hasn't been tested against measurement."], "caution": "The crystal's structure or ground state is in some doubt; see the notes after the results.", "values": {"unscreened_plasma_energy_of_free_electrons_eV": 2.29, "least_unscreened_plasma_energy_over_polarisations_eV": 1.74, "polarisation_of_plasmon_and_onset": "along c", "lowest_plasmon_eV": 18.82, "interband_onset_eV": null, "reflectance_percent": {"450 nm": 50, "550 nm": 52, "633 nm": 54, "650 nm": 55}, "permittivity_at_633_nm": {"ε1": 5.8, "ε2": 24}, "dip_in_reflectance": {"wavelength_nm": 440, "reflectance_percent": 49}, "interband_ε2": {"0.5 eV": 8.6, "0.75 eV": 12, "1 eV": 27, "1.25 eV": 34, "1.5 eV": 30, "2 eV": 22, "3 eV": 22, "5 eV": 9.7}, "colour_CIELAB": {"L*": 77, "a*": -1, "b*": 1, "C*": 1}, "sunlight_absorbed_by_an_opaque_piece_percent": 46, "daylight_through_a_10_nm_film_percent": 20, "width_of_hyperbolic_range_eV": 0.0, "absorption_of_a_small_sphere_in_water_um2_per_um3": {"400 to 700 nm": 9.8, "700 to 1350 nm": 2.7}, "mean_interband_ε2_from_800_to_2500_nm": 23}, "structure": {"cell": {"a": 7.073, "c": 3.419}, "sites": [["Zr", "3f", 0.4036, 0, 0], ["Ru", "3g", 0.7427, 0, 0.5], ["Ga", "1a", 0, 0, 0], ["Ga", "2d", "1/3", "2/3", 0.5]], "relaxed_in": "r²SCAN", "starting_structure": "a guess, made by putting other elements into another crystal's structure, and relaxing or resizing it with learned potentials"}, "ground_state": {"method": "r²SCAN", "program": "dft", "energy_above_hull_meV_per_atom": 0, "magnetic_order": "none"}, "notes_on_the_results": {"notes": ["The free electrons' plasma energy is 2.29 eV (1.7 across c and 3.1 along c). The plasmon is given for light polarised along c, where the crystal conducts best. That polarisation's ε₁ first rises through zero at 0.47 eV, but with an ε₂ of 12 that is too damped to count as a plasmon. The lowest zero that is sharp, or has little loss, is the plasmon at 18.82 eV.", "Up to 8 eV, the mean ε₂ of the transitions between bands has a local peak of 35 at 1.2 eV. For light polarised along c, the ε₂ of the transitions between bands is already over 1 at 0.3 eV, the lowest energy that is looked at, so no onset is given. A clear window, in which it stays under 1 just above the plasmon, is looked for only where the plasmon lies under 5 eV.", "The absorption of a small sphere of it in water has no strong, clear peak between 0.5 and 5 eV, but rises to 55 μm² per μm³ by 5 eV. The sphere's plasmon needs ε₁ near −3.5 and a small ε₂.", "From 3.29 eV to 4.04 eV, ε₁ is negative for one polarisation and positive for another, and that is the widest of several such stretches. But to count as hyperbolic it has to be larger in size than ε₂ in both, and no such range is 0.05 eV wide. Within that stretch it comes nearest at 3.55 eV, where ε is −3.4 + 22i across c and 2.8 + 18i along c.", "The remaining notes are on the crystal's structure and ground state.", "Learned potentials relaxed some other structures of this formula and put them higher, and DFT didn't calculate them, so one may still be lower."]}, "run_times": {"this_property": ["r²SCAN single point with independent-particle optics (9 atoms, 468 k-points, 137 bands, k·p interpolation between the k-points): 87 s on 4 vCPUs (AMD EPYC)."]}}